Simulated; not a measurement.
{"formula": "BaCa2Sn", "space_group": "Cmcm", "property": "electric field gradients and quadrupole couplings", "method": {"name": "r²SCAN", "program": "dft", "known_error": "In our tests on 74 crystals, 83 quadrupole couplings of various elements lay typically 10% from the measured ones, and within 25% four times in five, though small ones can be far off."}, "notes": ["The gradients are for atoms at rest. Vzz is the tensor's principal value of largest size. A coupling is the size of eQVzz/h, for the isotope's tabulated quadrupole moment Q (Stone, IAEA, INDC(NDS)-0833, 2021).", "Spin–orbit coupling is left out, which can move the gradients at and beside Sn. In our tests it moved some heavy elements' by next to nothing, and Bi's in Bi₂Se₃ by over half."], "caution": "Some of these results are doubtful; see the notes after them.", "structure": {"cell": {"a": 5.168, "b": 13.583, "c": 9.124}, "sites": [["Ba", "4c", 0, 0.0574, 0.25], ["Ca", "8f", 0, 0.3464, 0.0539], ["Sn", "4c", 0, 0.7789, 0.25]], "relaxed_in": "r²SCAN", "starting_structure": "a calculated one from the Alexandria database"}, "values": {"sites": {"Ba": {"Vzz_1e21_V_per_m2": 12.3, "asymmetry": 0.57, "Vzz_axis": "along c", "isotope": "137Ba", "quadrupole_coupling_size_MHz": 69.9, "highest_NQR_line_MHz": 36.8}, "Ca": {"Vzz_1e21_V_per_m2": -0.51, "asymmetry": 0.55, "isotope": "43Ca", "quadrupole_coupling_size_MHz": 0.507, "highest_NQR_line_MHz": 0.105}, "Sn": {"Vzz_1e21_V_per_m2": -5.61, "asymmetry": 0.22}}}, "ground_state": {"method": "r²SCAN", "program": "dft", "energy_above_hull_meV_per_atom": 67, "magnetic_order": "none"}, "notes_on_the_results": {"notes": ["At Ca and Sn, a coarser mesh of k-points may change the gradient by up to a quarter, or by 0.04 × 10²¹ V/m² where it is small."]}, "run_times": {"this_property": ["r²SCAN single point with electric field gradients, 2 runs (8 atoms): 11 s (576 k-points) and 27 s (1,344 k-points) on 16 vCPUs (AMD EPYC)."]}}